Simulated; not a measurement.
{"what": "Decomposition of NbBr3 in the gas", "formula": "NbBr3", "about": "The first step by which one uncharged molecule falls into two, in the gas, which competes with atomic layer deposition. Routes of several steps, chains of radicals, reactions between molecules and those on surfaces weren't searched, and any of them can be far faster. The molecule is a precursor, a co-reactant or a possible by-product of a cycle that deposits a conductor, and may never have been made. Formulas show which atoms are joined, and no multiple bonds.", "method": {"program": "The DFT code, in Gaussian basis sets, with all electrons and scalar relativity (X2C), but for the values that are marked as in plane waves.", "search": "The learned potential OrbMol-v2 searched each species' shapes, conformers and spins. It also ranked the breaking of every bond outside a ring, and the usual eliminations, in which an atom or group moves through a ring of up to six to another that then leaves. It sought the saddles of up to six with low products. DFT followed the loss of each ligand from a metal, and what the potential found likeliest of the rest. Retro-ene steps, those that break two bonds of a ring, and most within one alkyl group weren't searched.", "structures": "The lowest few forms of each low spin, and the saddles, were relaxed in PBE0-D3(BJ), which also gave the harmonic vibrations. That used x2c-TZVPPall on C and H, and the energies' basis on other atoms.", "energies": "Single points on those structures, each with a search for lower electronic states, in x2c-TZVPPall (quadruple zeta from K on) with added diffuse functions, and with no counterpoise correction. Open shells are unrestricted, and so is a singlet where that lowers it. Each species has the spin that is lowest in ωB97M-V, which is the main method, and a saddle has the molecule's. ωB97M(2) is a double hybrid, which can fail badly for a partly filled d shell.", "CCSD(T)": "On restricted Hartree–Fock orbitals, in x2c-TZVPPall, plus MP2's change on going to x2c-QZVPPall with added diffuse functions. Hf to Hg instead have cc-pwCVTZ-PP and cc-pwCVQZ-PP, with core potentials. The valence is correlated, with any shells just under it. It isn't extrapolated to a complete basis.", "plane_waves": "Four functionals that are used on metals' surfaces are shown for comparison, and enter no rate. They are PAW single points on the same structures and spins, with 10 Å or more between periodic images, and cutoffs centred on 510 or 570 eV. RPBE has no dispersion, and optB88-vdW is close kin to rev-vdW-DF2, so their agreement shows little.", "thermal_terms": "An ideal gas of rigid rotors with unscaled harmonic vibrations, in one conformer. The entropy of modes under about 100 cm⁻¹ is damped by Grimme's formula. All the methods share these terms, and the spin–orbit shift.", "charges_and_bond_orders": "Intrinsic charges come from the DFT code's own form of intrinsic atomic orbitals, and bond orders are Wiberg–Mayer indices in similar orbitals.", "rates": "A channel with a saddle has transition-state theory's rate, with no tunnelling. One without is a rough ceiling, as no path was calculated: the equilibrium constant, times the rate at which its products would rejoin at every collision of hard spheres 5 Å across. That ceiling and kT/h cap every channel. A barrier to rejoining, a change of spin or the need to line up can make the real rate lower by powers of ten. Each is then slowed to 100 Pa of N2 by Lindemann and Hinshelwood's formula, with strong collisions and harmonic states. They're forward rates alone, and an error of 10 kJ/mol changes one 8-fold at 300 °C. The shared entropies' error can be tenfold too, and isn't in the spread."}, "check_against_measurements": "On 30 measured transition metals' bond enthalpies (nearly all to F, Cl or methyl, and none of them to Zr or Hf), ωB97M-V is off by a mean of 18 kJ/mol (4.8%), and passes the marks that were set beforehand. Those had too few cases like this molecule's fastest channel to check it. Against 5 measured rates of silanes' and aluminium alkyls' eliminations at high pressure, the rates were off by a mean factor of 18.1 in ωB97M-V, 19.8 in PBE0-D3(BJ) and 86.0 in r²SCAN-D4. As free-energy barriers, in ωB97M-V, 8 differences between them of over 0.2 eV (0.68 on average) were 29% off, and 100% had the right sign. So ωB97M-V missed our pass mark (tenfold, with differences under 50% off and 85% right in sign). No transition metal's rate was checked, nor the slowing at low pressure.", "searched": {"starts_of_the_molecule": 42, "channels_ranked_by_the_learned_potential": 2, "saddles_sought": 0, "saddles_that_it_found": 0}, "channels": [{"reaction": "NbBr3 → NbBr2 + Br", "how": "a ligand leaves the metal", "products_less_the_molecule": {"enthalpy_at_298_K_kJ_per_mol": {"ωB97M-V": 345.9, "PBE0-D3(BJ)": 354.6, "r²SCAN-D4": 363.8, "ωB97M(2)": 353.0, "CCSD(T)": 350.4}, "agreement": "They agree on its sign, and span 18 kJ/mol, or 5% of ωB97M-V's.", "the_same_in_plane_waves": {"rev-vdW-DF2": 372.7, "r²SCAN+rVV10": 367.3, "optB88-vdW": 369.4, "RPBE": 344.0}, "spin–orbit_shift_within_those_kJ_per_mol (self-consistent two-component PBE0's)": -15.1, "PBE0-D3(BJ)_entropy_at_298_K_and_1_bar_J_per_mol_K": 119}, "ceiling_on_the_forward_rate_at_300_°C": {"log10_per_s_in_100_Pa_of_N2": {"ωB97M-V": -17.8, "PBE0-D3(BJ)": -18.6, "r²SCAN-D4": -19.3, "ωB97M(2)": -18.4, "CCSD(T)": -18.2}, "in_ωB97M-V": {"at_high_pressure": {"log10_per_s": -15.4, "Arrhenius_energy_kJ_per_mol": 347, "log10_of_the_prefactor_per_s": 16.2}, "log10_of_the_share_of_10_Pa_of_this_reactant_that_this_step_alone_would_split_at_equilibrium": -10.5}}}], "these_channels_together": {"conditions": "10 Pa of the vapour in 100 Pa of N2. In ωB97M-V at 300 °C the fastest is NbBr3 → NbBr2 + Br, which has only a ceiling. It's for single molecules, with no oligomer counted.", "fastest_of_them_at_300_°C": "the same in every method", "log10_of_the_ceiling_on_the_forward_rate_per_s": {"100 °C": {"ωB97M-V": -33.9, "PBE0-D3(BJ)": -35.1, "r²SCAN-D4": -36.3, "ωB97M(2)": -34.9, "CCSD(T)": -34.5}, "200 °C": {"ωB97M-V": -24.1, "PBE0-D3(BJ)": -25.0, "r²SCAN-D4": -26.0, "ωB97M(2)": -24.9, "CCSD(T)": -24.6}, "300 °C": {"ωB97M-V": -17.8, "PBE0-D3(BJ)": -18.6, "r²SCAN-D4": -19.3, "ωB97M(2)": -18.4, "CCSD(T)": -18.2}, "400 °C": {"ωB97M-V": -13.5, "PBE0-D3(BJ)": -14.1, "r²SCAN-D4": -14.7, "ωB97M(2)": -14.0, "CCSD(T)": -13.8}}, "spread_across_methods_in_powers_of_ten": {"100 °C": 2.4, "200 °C": 1.9, "300 °C": 1.5, "400 °C": 1.3}, "°C_at_which_the_ceiling_on_the_forward_rate_reaches_0.01_per_s": {"ωB97M-V": "over 800", "PBE0-D3(BJ)": "over 800", "r²SCAN-D4": "over 800", "ωB97M(2)": "over 800", "CCSD(T)": "over 800"}, "°C_at_which_NbBr3 → NbBr2 + Br_alone_would_split_1%_of_10_Pa_of_its_reactant_at_equilibrium": {"ωB97M-V": "over 800", "PBE0-D3(BJ)": "over 800", "r²SCAN-D4": "over 800", "ωB97M(2)": "over 800", "CCSD(T)": "over 800"}}, "species": [{"species": "NbBr3", "spin_in_ωB97M-V": "triplet", "spins_relaxed_in_DFT": ["singlet", "triplet"], "other_low_spins'_electronic_energies_over_it_kJ_per_mol": {"broken-symmetry singlet": {"ωB97M-V": 19.2, "PBE0-D3(BJ)": 24.0, "r²SCAN-D4": 18.3, "ωB97M(2)": 22.4}}, "in_PBE0-D3(BJ)": {"ligands": [{"ligand": "Br", "count": 1, "distances_Å": {"Nb–Br": [2.407]}, "summed_bond_order": 1.09, "intrinsic_charge_e": -0.29}, {"ligand": "Br", "count": 2, "distances_Å": {"Nb–Br": [2.426]}, "summed_bond_order": 1.04, "intrinsic_charge_e": -0.32}], "centre's_charge_e": {"intrinsic": 0.92, "Bader": 1.59}, "dipole_moment_D": 0.94, "highest_filled_level_eV": -6.3, "orbital_gap_eV": 2.71, "zero_point_energy_kJ_per_mol": 5.9, "entropy_at_298_K_J_per_mol_K": 384, "atoms_Å": "Nb 0.000 0.000 0.000; Br -1.072 2.131 0.320; Br -0.631 -1.623 -1.690; Br 1.858 -0.818 1.329"}}, {"species": "NbBr2", "spin_in_ωB97M-V": "quartet", "spins_relaxed_in_DFT": ["doublet", "quartet"], "other_low_spins'_electronic_energies_over_it_kJ_per_mol": {"broken-symmetry doublet": {"ωB97M-V": 49.2, "PBE0-D3(BJ)": 56.9, "r²SCAN-D4": 48.9, "ωB97M(2)": 59.2}}, "in_PBE0-D3(BJ)": {"ligands": [{"ligand": "Br", "count": 2, "distances_Å": {"Nb–Br": [2.436]}, "summed_bond_order": 1.0, "intrinsic_charge_e": -0.36}], "centre's_charge_e": {"intrinsic": 0.72, "Bader": 1.18}, "atoms_Å": "Nb 0.000 0.000 0.000; Br -0.492 2.182 0.964; Br 0.038 -2.062 -1.296"}}, {"species": "Br", "spin_in_ωB97M-V": "doublet"}], "relaxed_again_in_plane_waves": {"method": "From the same search, relaxed in rev-vdW-DF2 with the spin held, and with vibrations by finite differences. Its entropy is harmonic, at 1 bar, with softer modes raised to 50 cm⁻¹.", "species": [{"species": "NbBr3", "in_rev-vdW-DF2": {"spin": "triplet", "entropy_at_298_K_J_per_mol_K": 396, "wavenumbers_cm⁻¹_(imaginary_as_negative)": "31 51 64 222 272 331"}, "other_low_spins'_electronic_energies_over_it_kJ_per_mol": {"singlet": {"rev-vdW-DF2": 19.5, "r²SCAN+rVV10": 19.9, "optB88-vdW": 19.2, "RPBE": 25.0}}, "the_singlet_was_relaxed_as_a_closed_shell_and_its_energy_has_opposed_spins_in": ["rev-vdW-DF2", "r²SCAN+rVV10", "optB88-vdW", "RPBE"]}]}, "run_times": ["search over shapes, conformers and spins, with the learned potential OrbMol-v2, 2 runs (3 to 4 atoms): 9 to 29 s each on 4 vCPUs (AMD EPYC).", "rev-vdW-DF2 relaxations and vibrations in plane waves, in the DFT code (4 atoms): 2,144 s on 8 vCPUs (AMD EPYC).", "single points in four functionals in plane waves, in the DFT code, 6 runs (1 to 4 atoms): 104 to 360 s each on 8 vCPUs (AMD EPYC, Intel Xeon).", "PBE0-D3(BJ) relaxations and vibrations, in the DFT code, 3 runs (1 to 4 atoms): 6 to 5,209 s each on 4 vCPUs (AMD EPYC).", "single points in four functionals, with PBE0's charges and bond orders, in the DFT code, 5 runs (1 to 4 atoms): 5 to 641 s each on 4 vCPUs (AMD EPYC).", "survey of the ways to fall apart, with the learned potential OrbMol-v2 (4 atoms): 17 s on 4 vCPUs (AMD EPYC).", "PBE0 single points without and with spin–orbit coupling, in the DFT code, 3 runs (2 to 4 atoms): 3 to 99 s each on 4 vCPUs (AMD EPYC).", "CCSD(T) in a triple-zeta basis, and MP2 in a quadruple-zeta one, in the DFT code (4 atoms): 391 s on 16 vCPUs (AMD EPYC).", "CCSD(T) in a triple-zeta basis, and MP2 in a quadruple-zeta one, in the DFT code (3 atoms): 128 s on 8 vCPUs (AMD EPYC).", "CCSD(T) in a triple-zeta basis, and MP2 in a quadruple-zeta one, in the DFT code (1 atoms): 4 s on 4 vCPUs (AMD EPYC)."]}